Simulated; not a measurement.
{"formula": "C7H19IN2", "space_group": "P2_1", "property": "orbital make-up of the electronic states", "method": {"name": "r²SCAN+rVV10, with Löwdin's projections of the states", "program": "our DFT code", "known_error": "In our tests on 61 crystals, our DFT code and VASP agreed within 0.05 eV on a centre and 1 point on a share nine times in ten, but another choice of orbitals often changes a share by 10 to 60% of itself, and typically moves a centre by 0.1 eV, or by 0.3 for an early metal's d and 0.7 for a metal's p."}, "notes": ["Our DFT code projects the states on free atoms' orbitals, made orthogonal by Löwdin's method, and our own script averages over energy, so counts and shares are approximate.", "A shell's centre is the mean energy of the middle 80% of its filled states, over all its element's atoms, and its marks are the means around their 10% and 90% points. Its count includes its share of the bonds, so a formally empty shell has one too.", "Energies are from the valence-band top, and states are counted down to −12 eV. A shell may have gaps between its marks, so its centre is a mean and needn't be a level. Weight in a distant band can pull a mark far out, and the centre too.", "The shares of the highest filled and the lowest empty state are means over any states that are degenerate with them. Those within 0.3 eV can differ, since a flatter band nearby can outweigh that state.", "These states are calculated without spin–orbit coupling, which would split I 5p.", "The remaining notes are on the crystal's structure and ground state.", "In a crystal of molecules, the gap in r²SCAN+rVV10 was typically 35 to 45% narrower than by G₀W₀ in our tests.", "With spin–orbit coupling a gap in r²SCAN+rVV10 is usually too narrow, so it needn't be nearer the real one than the gap without."], "caution": "Some of these results are doubtful; see the notes after them.", "structure": {"cell": {"a": 5.43, "b": 18.203, "c": 5.395, "beta": 97.83}, "sites": [["C", "2a", 0.052, 0, 0.3009], ["C", "2a", 0.0922, 0.0627, 0.4891], ["C", "2a", 0.0984, 0.6425, 0.2013], ["C", "2a", 0.1402, 0.581, 0.3936], ["C", "2a", 0.2591, 0.9142, 0.0168], ["C", "2a", 0.2884, 0.9793, 0.1945], ["C", "2a", 0.3285, 0.659, 0.0797], ["H", "2a", -0.0197, 0.9525, 0.3937], ["H", "2a", 0.055, 0.1276, 0.9444], ["H", "2a", 0.038, 0.6924, 0.2898], ["H", "2a", 0.0937, 0.5149, 0.8524], ["H", "2a", 0.0227, 0.8469, 0.1994], ["H", "2a", 0.1114, 0.9229, 0.8608], ["H", "2a", 0.1577, 0.112, 0.4004], ["H", "2a", 0.1328, 0.7082, 0.7678], ["H", "2a", 0.2043, 0.5312, 0.3064], ["H", "2a", 0.2428, 0.0477, 0.6375], ["H", "2a", 0.2157, 0.7968, 0.0346], ["H", "2a", 0.2914, 0.5965, 0.5406], ["H", "2a", 0.3233, 0.8389, 0.3061], ["H", "2a", 0.3522, 0.0262, 0.0933], ["H", "2a", 0.3887, 0.6087, 0.9925], ["H", "2a", 0.429, 0.7297, 0.8087], ["H", "2a", 0.4375, 0.9672, 0.3476], ["H", "2a", 0.4311, 0.9031, 0.9396], ["H", "2a", 0.4812, 0.6759, 0.2224], ["N", "2a", 0.197, 0.846, 0.1464], ["N", "2a", 0.2802, 0.7193, 0.8998], ["I", "2a", 0.2627, 0.3132, 0.4318]], "relaxed_in": "r²SCAN+rVV10", "starting_structure": "a measured one from the Crystallography Open Database"}, "values": {"filled_shells": {"C 2p": {"electrons_per_atom": 3.1, "centre_eV": -4.78, "lower_mark_eV": -8.7, "upper_mark_eV": -2.5}, "H 1s": {"electrons_per_atom": 0.7, "centre_eV": -5.43, "lower_mark_eV": -10.1, "upper_mark_eV": -2.5}, "N 2p": {"electrons_per_atom": 4.0, "centre_eV": -6.01, "lower_mark_eV": -9.1, "upper_mark_eV": -0.9}, "I 5p": {"electrons_per_atom": 5.7, "centre_eV": -0.22, "lower_mark_eV": -0.6, "upper_mark_eV": -0.1}}, "shares_within_0.3_eV_of_the_valence_band_top_percent": {"I 5p": 90, "N 2p": 4, "C 2p": 3, "H 1s": 2, "the rest": 1}, "shares_within_0.3_eV_of_the_conduction_band_bottom_percent": {"H 1s": 42, "C 2p": 14, "N 2p": 2, "the rest": 42}, "shares_of_the_highest_filled_state_percent": {"I 5p": 92, "C 2p": 3, "N 2p": 2, "H 1s": 1, "the rest": 1}, "shares_of_the_lowest_empty_state_percent": {"H 1s": 40, "C 2p": 17, "N 2p": 2, "the rest": 40}}, "ground_state": {"method": "r²SCAN+rVV10", "program": "our DFT code", "energy_above_hull_meV_per_atom": 52, "magnetic_order": "none"}, "notes_on_the_results": {"notes": ["What a shell has below the lowest energy that is counted, as in the 2s bands of N, O and F, is left out, so its count can be short. That limit may run through a band here, so the marks and centres of H 1s may depend on it.", "The rest of the states lies in shells that aren't named, such as most elements' outer s, or in no orbital, as between the atoms. At the conduction-band bottom it is so large that the named shells are a poor description.", "The remaining notes are on the crystal's structure and ground state.", "Its volume ends 7% smaller than in the measured structure from which it began. The calculation leaves out thermal and zero-point expansion."]}, "run_times": {"this_property": ["Our DFT code, r²SCAN+rVV10 single point with density of states (58 atoms, 75 k-points, 363-point k-mesh for the density of states): 2.5 min on 16 vCPUs (AMD EPYC)."]}}